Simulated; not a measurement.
{"formula": "SrB2S4", "space_group": "I4/m", "property": "electric field gradients and quadrupole couplings", "method": {"name": "r²SCAN", "program": "dft", "known_error": "In our tests on 74 crystals, 83 quadrupole couplings of various elements lay typically 10% from the measured ones, and within 25% four times in five, though small ones can be far off."}, "notes": ["The gradients are for atoms at rest. Vzz is the tensor's principal value of largest size. A coupling is the size of eQVzz/h, for the isotope's tabulated quadrupole moment Q (Stone, IAEA, INDC(NDS)-0833, 2021).", "The remaining notes are on the crystal's structure and ground state.", "The gap in r²SCAN is typically 20 to 30% too narrow, by our tests."], "structure": {"cell": {"a": 7.329, "c": 5.105}, "sites": [["Sr", "2a", 0, 0, 0], ["B", "4d", 0, 0.5, 0.25], ["S", "8h", 0.158, 0.3805, 0]], "relaxed_in": "r²SCAN", "starting_structure": "a calculated one from the Alexandria database"}, "values": {"sites": {"Sr": {"Vzz_1e21_V_per_m2": 10.7, "asymmetry": 0.0, "isotope": "87Sr", "quadrupole_coupling_size_MHz": 79.1, "highest_NQR_line_MHz": 13.2}, "B": {"Vzz_1e21_V_per_m2": -0.022, "asymmetry": 0.0, "Vzz_axis": "along c", "isotope": "11B", "quadrupole_coupling_size_MHz": 0.022, "highest_NQR_line_MHz": 0.011}, "S": {"Vzz_1e21_V_per_m2": -11.0, "asymmetry": 0.65, "isotope": "33S", "quadrupole_coupling_size_MHz": 18.5, "highest_NQR_line_MHz": 9.9}}}, "ground_state": {"method": "r²SCAN", "program": "dft", "energy_above_hull_meV_per_atom": 62, "magnetic_order": "none"}, "notes_on_the_results": {"notes": ["By Löwdin's projections, B's p orbital along the axis of Vzz holds 0.72 electrons, and the two across it 0.77 each on average. These counts move charge from anions to cations, so they compare only between sites with like neighbours, and to about 0.03 electron. In our tests an imbalance of under 0.2 electron followed the gradient poorly.", "The remaining notes are on the crystal's structure and ground state.", "The crystal lies 62 meV per atom above another structure of this formula, a measured one (COD 4027828) in space group P2_1/c."]}, "run_times": {"this_property": ["r²SCAN single point with electric field gradients (7 atoms, 320 k-points): 6 s on 4 vCPUs (Intel Xeon).", "r²SCAN single point (7 atoms, 320 k-points): 9 s on 4 vCPUs (Intel Xeon).", "Together these used 60 vCPU-seconds."]}}